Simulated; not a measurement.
{"formula": "Ag3TiF9", "space_group": "Cc", "property": "orbital make-up of the electronic states", "method": {"name": "r²SCAN, with Löwdin's projections of the states", "program": "our DFT code", "known_error": "In our tests on 61 crystals, our DFT code and VASP agreed within 0.05 eV on a centre and 1 point on a share nine times in ten, but another choice of orbitals often changes a share by 10 to 60% of itself, and typically moves a centre by 0.1 eV, or by 0.3 for an early metal's d and 0.7 for a metal's p."}, "notes": ["Our DFT code projects the states on free atoms' orbitals, made orthogonal by Löwdin's method, and our own script averages over energy, so counts and shares are approximate.", "A shell's centre is the mean energy of the middle 80% of its filled states, over all its element's atoms, and its marks are the means around their 10% and 90% points. Its count includes its share of the bonds, so a formally empty shell has one too.", "What a shell has below the lowest energy that is counted, as in the 2s bands of N, O and F, is left out, so its count can be short.", "Energies are from the valence-band top, and states are counted down to −12 eV. A shell may have gaps between its marks, so its centre is a mean and needn't be a level. Weight in a distant band can pull a mark far out, and the centre too.", "The shares of the highest filled and the lowest empty state are means over any states that are degenerate with them. Those within 0.3 eV can differ, since a flatter band nearby can outweigh that state.", "The rest of the states lies in shells that aren't named, such as most elements' outer s, or in no orbital, as between the atoms. Most metals' empty p shells aren't projected on, so their neighbours' counts and shares take in part of that weight.", "The remaining notes are on the crystal's structure and ground state.", "r²SCAN can choose the wrong magnetic order, or give one to a crystal that really has none."], "caution": "The crystal's structure or ground state is in some doubt; see the notes after the results.", "structure": {"cell": {"a": 11.322, "b": 7.512, "c": 9.501, "beta": 99.29}, "sites": [["Ag", "4a", 0, 0.0818, 0], ["Ag", "4a", 0.173, 0.3026, 0.7084], ["Ag", "4a", 0.2908, 0.1881, 0.1042], ["Ti", "4a", -0.0017, 0.3552, 0.3079], ["F", "4a", 0.1358, 0.2399, 0.9422], ["F", "4a", 0.1484, 0.602, 0.7527], ["F", "4a", 0.0329, 0.111, 0.3326], ["F", "4a", 0.1919, -0.0367, 0.129], ["F", "4a", 0.3489, 0.1839, 0.8558], ["F", "4a", 0.3782, 0.4262, 0.08], ["F", "4a", 0.4497, 0.0943, 0.2606], ["F", "4a", 0.4339, 0.202, 0.614], ["F", "4a", 0.5602, 0.102, 0.9944]], "relaxed_in": "r²SCAN", "starting_structure": "a calculated one from the Alexandria database"}, "values": {"filled_shells": {"Ag 4d": {"electrons_per_atom": 9.5, "centre_eV": -2.08, "lower_mark_eV": -4.8, "upper_mark_eV": -0.7}, "Ti 3d": {"electrons_per_atom": 1.7, "centre_eV": -5.15, "lower_mark_eV": -5.9, "upper_mark_eV": -3.1}, "F 2p": {"electrons_per_atom": 5.6, "centre_eV": -3.92, "lower_mark_eV": -5.6, "upper_mark_eV": -1.9}}, "shares_within_0.3_eV_of_the_valence_band_top_percent": {"Ag 4d": 68, "F 2p": 28, "Ti 3d": 1, "the rest": 3}, "shares_within_0.3_eV_of_the_conduction_band_bottom_percent": {"Ag 4d": 60, "F 2p": 34, "Ti 3d": 2, "the rest": 5}, "shares_of_the_highest_filled_state_percent": {"Ag 4d": 69, "F 2p": 27, "Ti 3d": 1, "the rest": 2}, "shares_of_the_lowest_empty_state_percent": {"Ag 4d": 61, "F 2p": 31, "Ti 3d": 3, "the rest": 5}}, "ground_state": {"method": "r²SCAN", "program": "our DFT code", "energy_above_hull_meV_per_atom": 33, "magnetic_order": "antiferromagnetic"}, "notes_on_the_results": {"notes": ["The remaining notes are on the crystal's structure and ground state.", "The crystal's relaxation moved far from the starting structure.", "Without a U, the gap in r²SCAN of a compound with moments on an open d shell can be several times too narrow."]}, "run_times": {"this_property": ["Our DFT code, r²SCAN single point with density of states (52 atoms, 36 k-points, 240-point k-mesh for the density of states, spin-polarised): 7.2 min on 16 vCPUs (AMD EPYC)."]}}